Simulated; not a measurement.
{"subject": "Segregation of S in place of W to the coincidence interface of tetragonal WSi2(110) with Ti-terminated TiN(111)", "series": ["Guests in place of W at the coincidence interface of tetragonal WSi2(110) with Ti-terminated TiN(111), in which the guest changes", "S in place of W at the interfaces of WSi2 (C11b), in which the other material or the faces that meet changes"], "method": "Plane-wave PAW r²SCAN, at a cutoff of 510 eV, with no spin–orbit coupling, zero-point energy or entropy. The periodic cell has 135 sites and one guest for every 0.71 nm² of the interface, 9.0 Å from its images. Its size is fixed, and its second interface, whose atoms are held, is 13.6 Å away across the WSi2. The learned potential PET-MAD proposed forms at the interface from 38 starts. r²SCAN relaxed 6 of those forms, mostly the likeliest to be lowest. The perfect crystal, in a cell of 81 sites, was searched likewise. Throughout, the perfect crystal included, the guest replaces one W atom. It may prefer another sort of site, which isn't compared here. A guest beside a vacancy wasn't tried, and a large one may lie lower there. Nor was it tried on the sites of the TiN or inside that, where it may lie lower. Relaxations ran to 0.015 eV/Å, looser than the program's default, on 6 k-points with a Gaussian smearing of 0.25 eV. Each energy is a single point on 35 k-points, at a smearing of 0.15 eV, with a search for lower electronic states, extrapolated to no smearing. In those the program solves a few k-points and interpolates to the rest, which isn't its default, and the search's trials take a coarser mesh. The other cells' meshes are about as dense. The other methods are such single points on r²SCAN's lowest structures, scaled to their own volume of WSi2: PBEsol (480 eV, lengths × 0.9988) and RPBE (480 eV, lengths × 1.011). Neighbours are an element's atoms up to 1.25 times as far as its nearest. A segregation energy is a form's energy less that of the guest's lowest form in the perfect crystal, so a negative one means that the interface binds it. The perfect crystal's lowest form was also relaxed in r²SCAN in a cell of 432 sites. That changes its lowest energy by -0.04 eV in r²SCAN, -0.03 eV in PBEsol and -0.03 eV in RPBE, and the segregation energies count from there. Whether the guest would dissolve or precipitate isn't tested.", "known_errors": "In our tests on 6 cases at interfaces, twice the area moved the lowest segregation energy by 0.04 eV on average (8% of the mean size, and at most 0.11 eV), and the change in the work of separation by 0.07 eV on average (8% of the mean size, and at most 0.18 eV). Harder searches on other potentials found a form over 0.05 eV lower, in the bulk or at the interface, in none of 20 random cases, and on the faces in 4 of 20. None of those tests had a compound wire or SiO2. In MoSi2 and WSi2 a defect's energy can converge slowly with the cell's size. So a weak binding's sign may differ at a lower coverage. ", "lab_check": "Too few measurements could be compared to pass or fail our segregation energies at interfaces. Against the only one, a loosely measured enthalpy at Al's interface with Al₂O₃, r²SCAN bound the guest too weakly, by 57% of the measured size.", "clean_interface": {"method": "r²SCAN", "surface_cells_of_wire_and_partner": [4, 9], "angle_between_their_shortest_lattice_vectors_deg": 0.2, "wire_strain_percent": 0, "partner_principal_strains_percent": [1.2, 0.4], "wire_thickness_A": 13.6, "partner_thickness_A": 9.6, "wire_atoms_in_a_full_layer": 12, "wire_atoms_added_at_the_interface": 0, "wires_outer_layers": [{"atoms": 12, "spacing_from_the_partners_first_layer_A": 2.34}], "pairs_across_the_interface": {"Si-N": {"shortest_A": 3.49}, "Si-Ti": {"shortest_A": 2.46, "within_3.25_A": {"pairs_per_nm2": 19.7, "mean_A": 2.66}}, "W-N": {"shortest_A": 3.62}, "W-Ti": {"shortest_A": 2.55, "within_3.86_A": {"pairs_per_nm2": 26.8, "mean_A": 3.32}}}, "work_of_separation_J_m2": 4.49, "work_of_parting_one_layer_within_the_wire_J_m2": 4.3, "found_by": "learned potentials' searches over translations and the number of the wire's formula units, with the lowest forms relaxed in r²SCAN. The orientation and termination were chosen, and the interface was kept sharp."}, "in_the_perfect_crystal": [{"form": "in place of W", "r²SCAN": {"site_without_the_guest": {"neighbours": "10 Si at a mean 2.61 Å and 4 W at a mean 3.21 Å", "Voronoi_volume_A3": 13.4}, "guest_off_that_site_A": 0.83, "guest_to_neighbours_A": {"Si": [2.07, 2.37, 2.37, 2.38, 2.38]}, "guest_Voronoi_volume_A3": 13.5, "largest_move_of_the_host_A": 0.29, "guest_Bader_charge_e": -1.6, "guest_Hirshfeld_moment_muB": 0.0}, "PBEsol": {"guest_Hirshfeld_moment_muB": 0.0}, "RPBE": {"guest_Hirshfeld_moment_muB": 0.0}}], "at_the_interface": [{"form": "in place of W, 0.7 Å from the plane (the roomiest site)", "such_places_per_nm2": 1.41, "r²SCAN": {"site_without_the_guest": {"neighbours": "1 Ti at a mean 2.55 Å, 8 Si at a mean 2.64 Å and 2 W at a mean 3.21 Å", "Voronoi_volume_A3": 14.5}, "guest_off_that_site_A": 1.16, "guest_to_neighbours_A": {"Si": [2.16, 2.46, 2.49], "Ti": [2.27, 2.78, 2.8]}, "guest_Voronoi_volume_A3": 14.8, "largest_move_of_the_host_A": 0.57, "guest_Bader_charge_e": -1.4, "guest_Hirshfeld_moment_muB": 0.0, "segregation_energy_eV": -3.44}, "PBEsol": {"guest_Hirshfeld_moment_muB": 0.0}, "RPBE": {"guest_Hirshfeld_moment_muB": 0.0}}, {"form": "in place of W, 0.5 Å from the plane", "such_places_per_nm2": 2.82, "r²SCAN": {"site_without_the_guest": {"neighbours": "8 Si at a mean 2.60 Å, 4 Ti at a mean 3.14 Å and 2 W at a mean 3.20 Å", "Voronoi_volume_A3": 14.1}, "guest_off_that_site_A": 1.02, "guest_to_neighbours_A": {"Si": [2.27, 2.34, 2.75], "Ti": [2.35, 2.44, 2.52]}, "guest_Voronoi_volume_A3": 14.4, "largest_move_of_the_host_A": 0.23, "guest_Bader_charge_e": -1.48, "guest_Hirshfeld_moment_muB": 0.0, "segregation_energy_eV": -2.58}}, {"form": "in place of W, 0.5 Å from the plane", "such_places_per_nm2": 1.41, "r²SCAN": {"site_without_the_guest": {"neighbours": "8 Si at a mean 2.58 Å, 4 Ti at a mean 3.19 Å and 2 W at a mean 3.16 Å", "Voronoi_volume_A3": 14.0}, "guest_off_that_site_A": 1.06, "guest_to_neighbours_A": {"Si": [2.24, 2.38, 2.74], "Ti": [2.38, 2.39, 2.51]}, "guest_Voronoi_volume_A3": 14.4, "largest_move_of_the_host_A": 0.36, "guest_Bader_charge_e": -1.48, "guest_Hirshfeld_moment_muB": 0.0, "segregation_energy_eV": -2.17}}], "lowest_form": {"segregation_energy_eV": {"r²SCAN": -3.44, "PBEsol": -3.11, "RPBE": -3.01}, "agreement": "The methods agree on the sign. In r²SCAN, PBEsol and RPBE the interface binds the guest. They span 0.43 eV, or 13% of the largest."}, "cohesion": {"method": "The cell is parted between its two materials by 13 Å of vacuum, with a dipole correction, and relaxed. The change in the work of separation is the guest's energy on the faces less that in its lowest form at the interface (Rice and Wang's measure), so a positive one strengthens it and a negative one embrittles it. This is ideal brittle parting, with no plasticity, and it matters only as far as the guest gathers there. r²SCAN relaxed 3 of the potential's forms on the faces. The two materials stay joined at the cell's second interface.", "lab_check": "This sort missed its lab check, of the sign of a guest's effect on adhesion. With the guest in the lowest form that counted on either face, r²SCAN (in some cases r²SCAN+rVV10) had the right sign in 12 of 13 cases where it lowers a measured adhesion, and in 6 of 11 where it raises one (3 of 11 before we found values on oxides' faces unsound, and stopped counting them). With the guest kept on the wire's face those were 9 of 13 and 9 of 11. Most of the measurements are loose, and a bare face can be far more reactive than a real one.", "doubts": ["Some of these results are doubtful; see the notes after them."], "with_the_guest_on_the_face_of_the_wire": {"form": "1.6 Å beyond the outermost plane of the face of WSi2, with one W site left empty 3.2 Å away", "r²SCAN": {"site_without_the_guest": {"neighbours": "8 Si at a mean 2.58 Å and 2 W at a mean 3.15 Å"}, "guest_off_that_site_A": 3.19, "guest_to_neighbours_A": {"Si": [2.2, 2.2], "W": [2.62]}, "largest_move_of_the_host_A": 0.14, "guest_Bader_charge_e": -1.29, "guest_Hirshfeld_moment_muB": 0.0, "change_in_work_function_eV": 0.26, "segregation_energy_eV": -6.66}, "PBEsol": {"guest_Hirshfeld_moment_muB": 0.0}, "RPBE": {"guest_Hirshfeld_moment_muB": 0.0}, "change_in_work_of_separation_eV_per_guest": {"r²SCAN": -3.22, "PBEsol": -2.94, "RPBE": -3.1}, "at_this_coverage": {"r²SCAN": {"J_m2": -0.73, "percent_of_the_clean_work": -16.2}}, "agreement": "The methods agree on the sign. In r²SCAN, PBEsol and RPBE it lowers the work of this parting, which isn't the easiest. They span 0.28 eV, or 9% of the largest."}, "with_the_guest_on_the_face_of_the_other_material": {"form": "1.7 Å beyond the outermost plane of the face of TiN, with one W site left empty on the other face", "r²SCAN": {"site_without_the_guest": {"neighbours": "8 Si at a mean 2.58 Å and 2 W at a mean 3.15 Å"}, "guest_to_neighbours_A": {"Ti": [2.43, 2.43, 2.43], "N": [3.31, 3.32, 3.32]}, "largest_move_of_the_host_A": 0.09, "guest_Bader_charge_e": -1.21, "guest_Hirshfeld_moment_muB": 0.1, "change_in_work_function_eV": 0.17, "segregation_energy_eV": -7.93}, "PBEsol": {"guest_Hirshfeld_moment_muB": 0.04}, "RPBE": {"guest_Hirshfeld_moment_muB": 0.07}, "change_in_work_of_separation_eV_per_guest": {"r²SCAN": -4.49, "PBEsol": -4.11, "RPBE": -4.24}, "at_this_coverage": {"r²SCAN": {"J_m2": -1.01, "percent_of_the_clean_work": -22.6}}, "agreement": "The methods agree on the sign. In r²SCAN, PBEsol and RPBE it lowers the work of separation of the interface. They span 0.38 eV, or 8% of the largest."}, "notes_on_the_results": {"doubts": ["In r²SCAN, PBEsol and RPBE, on the faces, the cell without the guest is magnetic, and the guest can change its moments.", "The clean WSi2 parts more easily within itself, so this isn't where the joint would break, and its own atoms may also gain by staying on the other face."]}}, "structure": {"about": "The lowest form at the interface, relaxed in r²SCAN, in Å, from the guest outwards. The interface is normal to z.", "cell": [[9.029, 0.0, 0.0], [4.46, 7.851, 0.0], [1.113, 0.648, 23.214]], "atoms": "S 0.00 0.00 0.00; Si -1.87 -1.06 -0.20; Ti 1.03 0.63 1.93; Si 0.91 -2.24 -0.40; Si -1.51 1.94 -0.40; Ti -0.52 -2.01 1.85; Ti -2.03 0.58 1.85; Si -0.21 -0.10 -2.84; N -0.55 -0.29 3.03; Si 3.14 -0.82 -0.36; Si 0.81 3.17 -0.36; Si 1.93 1.14 -2.47; Si 3.08 1.82 -0.33; W 2.00 -1.43 -2.76; Ti 2.45 -2.06 1.89; W -0.28 2.48 -2.75; W -1.37 -3.44 -0.54; Ti -0.60 3.18 1.89; W -3.68 0.54 -0.54; Si -0.25 -2.72 -2.72; Si -2.51 1.16 -2.72; N 2.45 -0.31 3.04; N 0.92 2.32 3.04; W -2.49 -1.42 -2.76; N 0.95 -2.93 3.00; N -2.10 2.31 3.00; Ti 3.92 0.55 1.86; Ti 2.39 3.18 1.86; Ti -3.54 -2.03 1.75; Si -3.79 -2.19 -0.76; Ti 0.94 -1.18 4.21; Ti -0.58 1.43 4.21; N -2.05 -2.91 2.99; N -3.57 -0.31 2.99; Ti -2.07 -1.18 4.21; Si 4.23 -0.11 -2.76; Si 1.97 3.77 -2.76; Ti 2.45 1.45 4.24; W 0.87 0.53 -5.05; Si -1.38 -0.78 -5.04; N 3.92 2.31 2.99; Si 0.89 -2.08 -5.03; Si -1.39 1.84 -5.03; N 0.92 0.56 5.48; W 4.20 2.47 -2.77; Ti -0.54 -3.80 4.16; N -0.58 -2.05 5.44; N -2.09 0.54 5.44; Ti 3.94 -1.19 4.21; Si 3.12 -0.77 -5.02; Si 0.85 3.13 -5.02; Ti 2.45 -3.80 4.18; Si 3.11 1.84 -5.01; Si -4.79 -2.76 -2.84; W -1.36 -3.39 -5.03; Si 5.33 3.13 -0.69; W -3.64 0.53 -5.03; N 2.46 -2.06 5.44; N -0.59 3.19 5.44; Ti 5.41 3.17 1.79; Si -3.61 -2.08 -5.03; N -5.06 -2.92 2.99; Ti -3.57 -3.80 4.21; N 3.93 0.54 5.44; N 2.39 3.19 5.44; Ti -0.58 -0.31 6.72; N -3.58 -2.06 5.44; W -5.91 -3.41 -0.56; Ti 5.44 1.44 4.16; Ti 2.41 -0.32 6.73; Ti 0.89 2.29 6.73; Si -0.22 -0.11 -7.28; Ti 0.94 -2.91 6.65; Ti -2.09 2.29 6.65; Ti -2.07 -2.94 6.68; Ti -3.60 -0.31 6.68; Si 2.01 1.19 -7.31; W 2.03 -1.43 -7.30; W -0.26 2.51 -7.30; Si -0.23 -2.74 -7.31; Si -2.52 1.19 -7.31; W -2.49 -1.42 -7.29; Si 5.34 3.13 -5.03; Si 6.48 3.79 -2.80; Ti 3.89 2.29 6.65; N 0.92 -1.20 7.90; N -0.61 1.43 7.90; N -2.10 -1.20 7.90; N 5.41 3.17 5.41; N 2.41 1.43 7.90; W -5.88 -3.40 -5.03; Si -2.46 -4.04 -7.30; Si -4.75 -0.10 -7.30; W 4.25 2.50 -7.30; Ti -5.09 -2.94 6.70; N 3.92 -1.19 7.91; N 0.88 4.04 7.91; Si -4.75 -2.74 -7.29; Ti 0.92 0.56 9.11; Ti -0.58 -2.08 9.01; Ti -2.12 0.56 9.01; Ti 2.41 -2.09 9.05; Ti -0.65 3.17 9.05; W 0.91 0.55 -9.55; N 5.41 1.40 7.84; N 3.87 4.05 7.84; Si -1.37 -0.77 -9.53; Si 0.92 -2.07 -9.59; Si -1.37 1.86 -9.59; Ti 3.92 0.57 9.06; Ti 2.42 3.16 9.06; Ti -3.61 -2.07 9.13; Si 3.16 -0.76 -9.58; Si 0.88 3.16 -9.59; W -1.33 -3.38 -9.58; W -3.62 0.55 -9.58; Si 3.15 1.86 -9.63; Si -3.58 -2.06 -9.52; Ti 5.40 3.16 8.80; Si -6.99 -4.04 -7.30; N 6.91 4.05 7.83; Si 5.39 3.16 -9.63; Si 0.89 -2.04 11.29; Si -1.36 1.82 11.29; W -1.34 -0.76 11.44; Si 0.88 0.54 11.58; W -5.86 -3.39 -9.55; Si -1.37 -3.32 11.27; Si -3.58 0.48 11.27; Si 3.12 1.84 11.30; W 3.16 -0.76 11.42; W 0.88 3.16 11.42; Si -3.58 -2.06 11.60; W 5.40 3.17 11.36; Si -5.79 -3.34 11.27"}, "run_times": ["relaxations with the learned potential PET-MAD, which propose the guest's sites, 3 runs (81 to 135 atoms): 76 to 325 s each on 16 vCPUs (AMD EPYC, Intel Xeon).", "r²SCAN relaxation, 13 runs (81 to 135 atoms): 62 to 1,131 s each on 8 vCPUs (AMD EPYC, AMD EPYC 9755, Intel Xeon).", "r²SCAN single point, with a search for lower electronic states, in the DFT code, 4 runs (81 atoms): 194 to 464 s each on 8 vCPUs (AMD EPYC).", "PBEsol stresses of the perfect crystal, for its lattice, in the DFT code (3 atoms): 22 s on 16 vCPUs (AMD EPYC).", "PBEsol single point, with a search for lower electronic states, in the DFT code, 4 runs (81 atoms): 82 to 332 s each on 8 vCPUs (AMD EPYC, Intel Xeon).", "RPBE stresses of the perfect crystal, for its lattice, in the DFT code (3 atoms): 25 s on 16 vCPUs (AMD EPYC).", "RPBE single point, with a search for lower electronic states, in the DFT code, 4 runs (81 atoms): 119 to 338 s each on 8 vCPUs (AMD EPYC, Intel Xeon).", "r²SCAN single point, with a search for lower electronic states, in the DFT code, 4 runs (135 atoms): 511 to 793 s each on 16 vCPUs (AMD EPYC, Intel Xeon).", "PBEsol single point, with a search for lower electronic states, in the DFT code, 3 runs (135 atoms): 27 to 50 s each on one H200.", "PBEsol single point, with a search for lower electronic states, in the DFT code (135 atoms): 356 s on 16 vCPUs (AMD EPYC).", "RPBE single point, with a search for lower electronic states, in the DFT code, 3 runs (135 atoms): 25 to 72 s each on one H200.", "RPBE single point, with a search for lower electronic states, in the DFT code (135 atoms): 429 s on 16 vCPUs (AMD EPYC).", "r²SCAN relaxation, 2 runs (135 atoms): 1,000 to 2,493 s each on 16 vCPUs (AMD EPYC).", "r²SCAN relaxation, 2 runs (135 atoms): 37 to 47 s each on one H200.", "r²SCAN relaxation, 2 runs (135 to 432 atoms): 21 to 35 s each on one H100.", "r²SCAN single point, with a search for lower electronic states, in the DFT code, 3 runs (135 atoms): 134 to 186 s each on one H200.", "r²SCAN single point, with a search for lower electronic states, in the DFT code, 3 runs (135 to 432 atoms): 51 to 171 s each on one H100.", "PBEsol single point, with a search for lower electronic states, in the DFT code, 3 runs (135 to 432 atoms): 28 to 58 s each on one H100.", "RPBE single point, with a search for lower electronic states, in the DFT code, 3 runs (135 to 432 atoms): 23 to 75 s each on one H100."]}